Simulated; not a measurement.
{"formula": "Ca3Mn4Si4", "space_group": "I-43m", "property": "orbital make-up of the electronic states", "method": {"name": "r²SCAN, with Löwdin's projections of the states", "program": "our DFT code", "known_error": "In our tests on 61 crystals, our DFT code and VASP agreed within 0.05 eV on a centre and 1 point on a share nine times in ten, but another choice of orbitals often changes a share by 10 to 60% of itself, and typically moves a centre by 0.1 eV, or by 0.3 for an early metal's d and 0.7 for a metal's p."}, "notes": ["Our DFT code projects the states on free atoms' orbitals, made orthogonal by Löwdin's method, and our own script averages over energy, so counts and shares are approximate.", "A shell's centre is the mean energy of the middle 80% of its filled states, over all its element's atoms, and its marks are the means around their 10% and 90% points. Its count includes its share of the bonds, so a formally empty shell has one too.", "Energies are from the valence-band top, and states are counted down to −12 eV, or −17 for Si 3p. A shell may have gaps between its marks, so its centre is a mean and needn't be a level. Weight in a distant band can pull a mark far out, and the centre too.", "The shares of the highest filled and the lowest empty state are means over any states that are degenerate with them. Those within 0.3 eV can differ, since a flatter band nearby can outweigh that state.", "The rest of the states lies in shells that aren't named, such as most elements' outer s, or in no orbital, as between the atoms. Most metals' empty p shells aren't projected on, so their neighbours' counts and shares take in part of that weight.", "The empty d shell of Ca is projected on for the shares, and not for the counts.", "The d shell of Ca is wide enough to take in part of the neighbours' states, so its weight in the filled states can be too high.", "The remaining notes are on the crystal's structure and ground state.", "r²SCAN can choose the wrong magnetic order, or give one to a crystal that really has none."], "caution": "The crystal's structure or ground state is in some doubt; see the notes after the results.", "structure": {"cell": {"a": 7.584}, "sites": [["Ca", "6b", 0, 0.5, 0.5], ["Mn", "8c", 0.129, 0.129, 0.129], ["Si", "8c", 0.3117, 0.3117, 0.3117]], "relaxed_in": "r²SCAN", "starting_structure": "a calculated one from the Alexandria database"}, "values": {"filled_shells": {"Mn 3d": {"electrons_per_atom": 5.7, "centre_eV": -2.91, "lower_mark_eV": -4.3, "upper_mark_eV": -0.9}, "Si 3p": {"electrons_per_atom": 3.8, "centre_eV": -2.48, "lower_mark_eV": -4.5, "upper_mark_eV": -0.7}}, "shares_within_0.3_eV_of_the_valence_band_top_percent": {"Mn 3d": 45, "Si 3p": 33, "Ca 3d": 13, "the rest": 9}, "shares_within_0.3_eV_of_the_conduction_band_bottom_percent": {"Mn 3d": 62, "Si 3p": 15, "Ca 3d": 12, "the rest": 11}, "shares_of_the_highest_filled_state_percent": {"Mn 3d": 52, "Si 3p": 27, "Ca 3d": 13, "the rest": 9}, "shares_of_the_lowest_empty_state_percent": {"Mn 3d": 72, "Ca 3d": 10, "Si 3p": 2, "the rest": 16}}, "ground_state": {"method": "r²SCAN", "program": "our DFT code", "energy_above_hull_meV_per_atom": 123, "magnetic_order": "antiferromagnetic"}, "notes_on_the_results": {"notes": ["The remaining notes are on the crystal's structure and ground state.", "In its magnetic order, a distortion strains the crystal by up to 0.7% and shifts atoms by up to 0.03 Å, which is averaged out in the structure that is given.", "Calculated moments can open a gap as narrow as this crystal's in one that is really a metal, as r²SCAN's do in TaSe₂, though a real gap may also be wider."]}, "run_times": {"this_property": ["Our DFT code, r²SCAN single point with density of states, 2 runs (22 atoms, 4×4×4 k-mesh, 8×8×8 k-mesh for the density of states, spin-polarised): 1.8 to 1.9 min each on 16 vCPUs (AMD EPYC).", "Of these, the runs added for the analysis of the shells (methods run: r²SCAN) used 28 vCPU-minutes.", "Of these, the runs added for the analysis of the band edges (methods run: r²SCAN) used 30 vCPU-minutes.", "A calculation may also rest on runs that weren't added for it."]}}